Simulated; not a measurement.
{"material": "amorphous As₃₁Sb₂₂Ge₁₂Te₃₅", "family": "selector and phase-change alloys", "design": {"base": "Te", "second": "As", "second_percent": 31, "third": "Ge", "third_percent": 12, "fourth": "Sb", "fourth_percent": 22}, "nominal_atomic_percent": {"As": 31.0, "Ge": 12.0, "Sb": 22.0, "Te": 35.0}, "method": "One cell of this glass, which learned potentials quenched from the melt and DFT then relaxed. One cell's values scatter about the glass's. The melts were cooled under a load, which was chosen to bring six trial glasses near their measured densities. So fast a quench leaves more disorder than a real glass has, and the composition may really crystallise or unmix. VASP then calculated the cells in r²SCAN+rVV10 at one k-point, without spin. A cell counts as relaxed if no force is over 0.15 eV/Å. A learned potential proposes how the ions follow a strain or a field, and directions in which it slides are pinned. That can leave one cell's modulus a fifth too high. The moduli are Voigt's averages, an upper bound. Neighbours are counted within 0.4 Å of the sum of their covalent radii but not across four-membered rings, and their means are over the atoms. The mean bond length averages each kind of bond's median. The formation energy is from the elements' crystals and molecules, whose runs had their own cutoff and k-meshes, with no correction. The electrons' responses are plain r²SCAN's. The spectrum is of independent electrons on a finer mesh, with the empty bands raised by HSE06's shift. Tauc's line is fitted where α is 100,000 to 400,000 per cm. The index is at 1550 nm, from that spectrum alone. The index leaves out the defects' absorption, below the Tauc gap or under 0.25 eV in r²SCAN. A nearly gapless cell's index can be a fifth from the others'.", "check_against_measurements": {"summary": "Against measurements on chalcogenide films and glasses, this method's mean error, and its root-mean-square error in a change, were: density 3% low and 4% (32 cases, and 1 with no value); Young's modulus 14% low and 20% (32 cases); index 7% high and 11% (18 cases); dielectric constant κ 4% high and 24% (8 cases, and 2 with no value); Tauc gap 22% low and 29% (27 cases). Over amorphous materials of all sorts, they were 1% high and 2% for 50 bond lengths, and 1% high and 13% for 53 coordination numbers. Between like materials the Tauc gap did no better than predicting no change. There were too few cases to judge dielectric constant κ. No formation energy or thermal conductivity was compared.", "properties": {"density": {"bar": "met", "least_change_taken_as_resolved": "10%"}, "Young's modulus": {"bar": "missed, with an error in a change of 20%, against a bar of 13% and 44% for predicting no change", "least_change_taken_as_resolved": "22%"}, "refractive index": {"bar": "missed, with an error in a change of 11%, against a bar of 3.5% and 22% for predicting no change", "least_change_taken_as_resolved": "13%"}, "mean bond length": {"bar": "missed, with an error in a change of 2.7% among films, against a bar of 2% and 22% for predicting no change", "least_change_taken_as_resolved": "4%"}, "mean coordination number": {"bar": "missed, with an error in a change of 13% (15% among films), against a bar of 10% and 69% for predicting no change", "least_change_taken_as_resolved": "17%"}}, "failed": {"Tauc gap, between like materials": "an error in a change of 29%, against a bar of 9% and 24% for predicting no change"}}, "atoms_in_the_cell": {"As": 32, "Ge": 12, "Sb": 22, "Te": 36}, "density_g_per_cm3": 5.514, "youngs_modulus_gpa": 22.788, "mean_coordination": 2.863, "mean_bond_length_angstrom": 2.693, "formation_energy_ev_per_atom": 0.072, "refractive_index": 4.857, "tauc_gap_ev": 0.672, "bulk_modulus_gpa": 18.935, "shear_modulus_gpa": 8.769, "hse06_gap_between_levels_at_gamma_ev": 0.797, "failures": ["It gave no response to a field. The electrons didn't reach self-consistency."], "structure_from_the_learned_potential": {"cubic_cell_side_angstrom": 14.606, "positions_angstrom": {"As": [[3.211, 7.786, 3.299], [5.671, 9.443, 2.291], [12.091, 5.747, 14.481], [6.569, 6.262, 12.293], [12.675, 1.276, 2.73], [2.936, 12.939, 12.491], [6.93, 2.732, 12.018], [3.645, 3.936, 13.113], [4.673, 11.464, 3.333], [2.277, 12.327, 10.194], [4.735, 1.318, 2.744], [0.342, 1.818, 3.618], [7.894, 6.046, 6.532], [1.802, 8.995, 9.64], [3.114, 0.472, 1.084], [5.231, 4.41, 11.314], [10.882, 12.728, 7.42], [6.942, 9.118, 4.414], [0.243, 3.147, 14.365], [5.801, 11.041, 5.502], [5.603, 12.77, 0.676], [9.552, 10.61, 7.107], [8.027, 4.522, 13.398], [4.519, 5.5, 0.141], [13.959, 4.932, 1.224], [14.251, 11.02, 8.317], [6.72, 4.668, 0.905], [5.353, 1.504, 13.502], [13.712, 1.868, 6.894], [12.312, 4.15, 12.594], [5.286, 12.741, 11.883], [11.114, 2.192, 13.538]], "Ge": [[2.701, 10.151, 3.655], [6.211, 2.29, 1.036], [5.365, 2.198, 6.724], [6.398, 14.08, 2.603], [6.706, 13.288, 4.992], [13.065, 1.62, 0.35], [14.424, 12.529, 5.166], [10.31, 9.054, 1.55], [13.377, 13.159, 7.407], [8.378, 10.844, 9.299], [5.051, 7.585, 4.977], [1.704, 2.381, 1.558]], "Sb": [[8.406, 0.18, 6.372], [5.945, 10.142, 12.008], [1.477, 5.518, 12.348], [0.716, 10.208, 11.789], [11.656, 8.3, 10.518], [13.044, 2.642, 9.373], [7.266, 10.684, 0.545], [13.62, 8.983, 6.663], [9.489, 3.855, 6.746], [2.629, 0.933, 11.886], [5.095, 13.078, 9.211], [6.103, 5.003, 8.272], [13.998, 8.94, 2.324], [7.123, 14.076, 13.527], [3.354, 7.308, 11.088], [11.739, 12.794, 0.967], [1.156, 6.737, 0.388], [1.671, 5.421, 6.966], [12.144, 0.267, 11.94], [11.739, 5.025, 8.433], [1.738, 1.547, 7.583], [10.082, 5.213, 1.598]], "Te": [[4.153, 7.422, 7.375], [4.505, 14.23, 6.034], [8.02, 13.374, 9.73], [9.221, 11.268, 2.542], [5.857, 9.979, 9.086], [6.455, 5.466, 4.402], [12.33, 10.109, 0.09], [3.463, 9.239, 13.144], [10.692, 13.823, 5.044], [11.159, 7.297, 3.305], [0.941, 7.064, 4.386], [11.145, 3.217, 3.51], [8.012, 2.832, 8.898], [10.794, 0.928, 9.499], [10.855, 8.393, 7.648], [10.382, 12.966, 13.073], [7.333, 2.288, 4.792], [2.985, 4.658, 2.149], [13.705, 4.333, 5.94], [9.26, 9.58, 11.452], [12.638, 10.802, 4.122], [10.414, 5.252, 11.109], [7.598, 6.787, 9.937], [12.728, 11.039, 10.444], [1.74, 10.86, 5.989], [13.99, 7.802, 12.795], [4.606, 1.252, 9.876], [14.517, 7.288, 8.922], [14.171, 13.919, 14.348], [1.387, 10.784, 1.531], [3.0, 3.225, 5.484], [0.625, 14.378, 10.081], [1.218, 13.949, 3.314], [1.725, 3.739, 9.37], [8.746, 7.699, 0.058], [8.418, 0.84, 1.467]]}}, "structure_relaxed_by_dft": {"cubic_cell_side_angstrom": 14.697, "positions_angstrom": {"As": [[3.322, 7.877, 3.339], [5.942, 9.488, 2.233], [12.151, 5.726, 14.52], [6.582, 6.242, 12.237], [12.916, 1.336, 2.849], [2.824, 13.054, 12.677], [6.933, 2.729, 12.025], [3.685, 3.991, 13.083], [4.786, 11.473, 3.196], [2.124, 12.392, 10.396], [4.752, 1.413, 2.727], [0.501, 1.896, 3.64], [8.261, 6.169, 6.384], [1.726, 8.971, 9.712], [3.135, 0.559, 1.027], [5.236, 4.407, 11.21], [11.058, 12.817, 7.543], [7.151, 9.319, 4.423], [0.236, 3.174, 14.422], [5.803, 11.162, 5.433], [5.77, 12.895, 0.667], [9.603, 10.757, 7.166], [8.05, 4.511, 13.397], [4.576, 5.574, 0.033], [14.045, 4.947, 1.205], [14.466, 10.887, 8.139], [6.733, 4.692, 0.792], [5.395, 1.519, 13.513], [13.652, 1.892, 6.931], [12.377, 4.088, 12.684], [5.165, 12.998, 11.95], [11.149, 2.178, 13.744]], "Ge": [[2.78, 10.238, 3.677], [6.23, 2.316, 0.959], [5.365, 2.127, 6.857], [6.431, 14.273, 2.597], [6.658, 13.429, 4.976], [13.16, 1.649, 0.416], [14.498, 12.608, 4.883], [10.432, 9.033, 1.611], [13.538, 12.996, 7.228], [8.371, 10.916, 9.37], [5.319, 7.668, 4.841], [1.745, 2.506, 1.526]], "Sb": [[8.355, 0.179, 6.442], [5.982, 10.452, 12.195], [1.587, 5.551, 12.416], [0.683, 10.272, 11.847], [11.778, 8.343, 10.632], [12.943, 2.627, 9.443], [7.565, 10.909, 0.608], [13.627, 8.714, 6.73], [9.651, 3.827, 6.768], [2.408, 0.94, 11.996], [4.922, 13.155, 9.267], [6.302, 5.373, 8.051], [14.105, 8.876, 2.45], [7.185, 14.248, 13.52], [3.399, 7.409, 11.139], [11.839, 12.774, 1.394], [1.121, 6.782, 0.303], [1.624, 5.327, 7.239], [11.916, 0.018, 12.255], [11.825, 5.096, 8.529], [1.572, 1.408, 7.694], [10.16, 5.212, 1.599]], "Te": [[4.423, 7.378, 7.26], [4.402, 14.415, 5.911], [7.87, 13.436, 9.754], [9.46, 11.288, 2.737], [5.831, 9.988, 9.374], [6.874, 5.65, 4.188], [12.542, 10.184, 0.29], [3.602, 9.295, 13.24], [10.732, 13.972, 5.217], [11.291, 7.22, 3.318], [1.163, 7.131, 4.623], [11.198, 3.181, 3.498], [8.307, 2.889, 9.087], [10.425, 1.123, 9.572], [10.829, 8.512, 7.749], [10.315, 12.834, 13.684], [7.371, 2.357, 4.914], [3.01, 4.827, 2.04], [13.869, 4.364, 6.001], [9.384, 9.725, 11.511], [12.741, 10.596, 4.377], [10.513, 5.28, 11.195], [7.769, 6.877, 9.973], [12.945, 11.063, 10.384], [1.873, 11.199, 5.939], [13.866, 7.867, 12.933], [4.344, 1.23, 9.886], [14.503, 7.184, 9.21], [14.024, 14.001, 14.206], [1.337, 10.812, 1.614], [3.022, 3.197, 5.731], [0.443, 14.428, 10.215], [1.238, 14.139, 2.844], [1.404, 3.545, 9.568], [8.859, 7.764, 0.08], [8.442, 0.894, 1.429]]}}, "run_times": ["melt and quench on a learned NEP in LAMMPS, and an anneal on PET-MAD-S 1.6, 6 runs (98 to 102 atoms): 755 to 1,100 s each on 4 vCPUs (AMD EPYC, Intel Xeon).", "r²SCAN+rVV10 relaxation in VASP, 6 runs (98 to 102 atoms): 557 to 2,045 s each on 16 vCPUs (AMD EPYC).", "r²SCAN response to a field in VASP (98 atoms): 2,069 s on 16 vCPUs (Intel Xeon).", "r²SCAN+rVV10 elastic constants in VASP, 6 runs (98 to 102 atoms): 745 to 2,220 s each on 16 vCPUs (AMD EPYC, Intel Xeon).", "HSE06 levels in VASP, 4 runs (98 to 102 atoms): 156 to 385 s each on 16 vCPUs (AMD EPYC, Intel Xeon).", "r²SCAN optical spectrum in VASP, 4 runs (98 to 102 atoms): 380 to 804 s each on 16 vCPUs (AMD EPYC, Intel Xeon).", "r²SCAN response to a field in VASP, with no result, 3 runs: 130 to 10,945 s each on 16 vCPUs (AMD EPYC)."]}